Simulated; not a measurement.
{"formula": "ZrNiZn11", "space_group": "C2/m", "property": "relaxed structure and formation energy", "method": {"name": "r²SCAN", "program": "dft", "known_error": "On alloys and other crystals with few anions or none in our tests, it missed measured formation enthalpies by 0.05 eV per atom and volumes by 1.5% on average. Its competing phases and elements may have used any of our builds. Put on one zero, their energies agreed within 0.13 meV per atom in nine of ten, but about one magnetic run in fifty ended in another state."}, "notes": ["A learned potential took the relaxation's first steps, and DFT finished it. No distortion of lower symmetry was looked for, except any that an order of spins or orbitals brings, so the crystal may be unstable against one.", "The hull is built from a list of measured and predicted phases of these elements, in the same method. Most of those were relaxed by a learned potential and then loosely by DFT, which in a few left the potential's cell as it was.", "In our tests the cohesive energies of 22 transition metals missed by 0.4 eV per atom on average, and a compound carries its elements' errors in proportion.", "The states at the Fermi level are averaged over about 0.1 eV.", "A label such as Zn1 counts that element's sites, in the structure's order.", "The formation energy is relative to ω-Zr (lower in r²SCAN than its usual form), ferromagnetic fcc Ni and hcp Zn.", "Our list of phases has no other structure of this formula, so none was compared."], "values": {"formation_energy_eV_per_atom": -0.202, "energy_above_hull_meV_per_atom": 18, "cohesive_energy_eV_per_atom": 2.24, "band_gap_eV": 0.0, "states_at_fermi_level_per_eV_per_atom": 0.29, "unenhanced_sommerfeld_coefficient_mJ_per_K2_per_mol_of_atoms": 0.68, "density_g_per_cm3": 7.83, "volume_Å3_per_atom": 14.19, "magnetic_order": "none", "dimensions_of_bonding": 3, "is_polar": false, "nearest_neighbours_Å": {"Ni–Zn": 2.47, "Zn–Zn": 2.49, "Zr–Zn": 3.0}, "neighbours": {"Zr": "18 Zn at 3.00 to 3.29 Å and 2 Ni at 3.28 Å", "Ni": "10 Zn (4 at 2.47, 2 at 2.50 and 4 at 2.55 Å) and 2 Zr at 3.28 Å [icosahedron]", "Zn1": "8 Zn (4 at 2.49 and 4 at 2.62 Å), 2 Ni at 2.50 Å and 2 Zr at 3.28 Å [icosahedron]", "Zn2": "10 Zn at 2.50 to 2.70 Å and 2 Zr at 3.29 Å [icosahedron]", "Zn3": "1 Ni at 2.47 Å, 9 Zn at 2.49 to 2.86 Å and 2 Zr at 3.07 and 3.12 Å [distorted icosahedron]", "Zn4": "1 Ni at 2.55 Å, 12 Zn at 2.61 to 3.18 Å and 1 Zr at 3.00 Å"}, "lowest_mixture_of_other_formulas": [{"formula": "ZrNi2Zn20", "space_group": "Fd-3m", "share_of_atoms": 0.833, "formation_energy_eV_per_atom": -0.199, "structure_is_from": "the Materials Project"}, {"formula": "ZrZn3", "space_group": "P6_3/mmc", "share_of_atoms": 0.154, "formation_energy_eV_per_atom": -0.322, "structure_is_from": "the Materials Project"}, {"formula": "ZrNi2Zn3", "space_group": "P6/mmm", "share_of_atoms": 0.014, "formation_energy_eV_per_atom": -0.357, "structure_is_from": "Alexandria"}], "energy_above_that_mixture_meV_per_atom": 18}, "structure": {"cell": {"a": 4.992, "b": 12.18, "c": 6.556, "beta": 112.28}, "sites": [["Zr", "2a", 0, 0, 0], ["Ni", "2c", 0, 0, 0.5], ["Zn", "2d", 0, 0.5, 0.5], ["Zn", "4e", 0.25, 0.25, 0], ["Zn", "8j", 0.1131, 0.3951, 0.2157], ["Zn", "8j", 0.1623, 0.1711, 0.3553]], "relaxed_in": "r²SCAN", "before_relaxation": {"source": "a calculated one from the Alexandria database", "space_group": "C2/m", "cell": {"a": 5.106, "b": 12.35, "c": 6.633, "beta": 112.48}, "sites": [["Zr", "2a", 0, 0, 0], ["Ni", "2c", 0, 0, 0.5], ["Zn", "2d", 0, 0.5, 0.5], ["Zn", "4e", 0.25, 0.25, 0], ["Zn", "8j", 0.1143, 0.3951, 0.2149], ["Zn", "8j", 0.1616, 0.1708, 0.3545]]}}, "notes_on_the_results": {"notes": ["The relaxed crystal is itself among the listed phases, one from Alexandria.", "No lower state came from starting with parallel or opposed spins."]}, "run_times": {"relaxation_and_ground_state": ["The learned potential PET-OMat, first guess at the structure, which DFT may not use (13 atoms): 8 s on 4 vCPUs (AMD EPYC).", "r²SCAN single point, 2 runs (13 atoms): 24 s (48 k-points, spin-polarised) and 24 s (192 k-points, light settings) on 4 vCPUs (AMD EPYC).", "r²SCAN single point, 8 runs: from 10 s (13 atoms, 480 k-points) to 32 s (26 atoms, 96 k-points, spin-polarised, light settings) on 16 vCPUs, summing to 2.6 min.", "r²SCAN relaxation, 2 runs (13 atoms): 19 s (240 k-points, 5 steps) and 27 s (480 k-points, 4 steps) on 16 vCPUs (AMD EPYC).", "r²SCAN single point with band energies (13 atoms, 288 k-points, bands at 368 k-points): 25 s on 16 vCPUs (AMD EPYC).", "Together these used 65 vCPU-minutes."]}}